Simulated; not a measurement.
{"formula": "Y2Ir5SnSi2", "space_group": "P4/mbm", "property": "relaxed structure and formation energy", "method": {"name": "r²SCAN", "program": "our DFT code", "known_error": "On alloys and other crystals with few anions or none in our tests, it missed measured formation enthalpies by 0.05 eV per atom and volumes by 1.5% on average. Its competing phases and elements may have used any of our builds. Put on one zero, their energies agreed within 0.13 meV per atom in nine of ten, but about one magnetic run in fifty ended in another state."}, "notes": ["A learned potential took the relaxation's first steps, and DFT finished it. No distortion of lower symmetry was looked for, except any that an order of spins or orbitals brings, so the crystal may be unstable against one.", "The values with spin–orbit coupling rest on a further run, with no atom moved. All the others leave it out. In our tests on six compounds, our DFT code and VASP differed by 0.01 eV per atom on average in the coupling's effect on the formation energy.", "The hull is built from a list of measured and predicted phases of these elements, in the same method. Most of those were relaxed by a learned potential and then loosely by DFT, which in a few left the potential's cell as it was.", "In our tests the cohesive energies of 22 transition metals missed by 0.4 eV per atom on average, and a compound carries its elements' errors in proportion.", "The states at the Fermi level are averaged over about 0.1 eV.", "A label such as Ir1 counts that element's sites, in the structure's order.", "The formation energy is relative to hcp Y (ferromagnetic in r²SCAN, unlike the real metal; the moments lower that metal by about 40 meV per Y atom), fcc Ir, grey Sn and diamond Si.", "Our list of phases has no other structure of this formula, so none was compared.", "r²SCAN puts grey tin, the reference for Sn, about 0.1 eV per atom too far below white tin, the metal (against the real difference in Mehl et al., arXiv:2010.07168). So a metal's formation energy can be about 0.1 eV too high for each Sn atom, as our fit to measured intermetallics also finds, with a wide scatter. That changes its energy above the hull only where elemental Sn is a competing phase."], "structure": {"cell": {"a": 9.685, "c": 3.572}, "sites": [["Y", "4g", 0.1763, 0.6763, 0], ["Ir", "2c", 0, 0.5, 0.5], ["Ir", "8j", 0.069, 0.2169, 0.5], ["Sn", "2a", 0, 0, 0], ["Si", "4g", 0.3785, 0.8785, 0]], "relaxed_in": "r²SCAN", "before_relaxation": {"source": "a calculated one from the Alexandria database", "space_group": "P4/mbm", "cell": {"a": 9.722, "c": 3.614}, "sites": [["Y", "4g", 0.1762, 0.6762, 0], ["Ir", "2c", 0, 0.5, 0.5], ["Ir", "8j", 0.0685, 0.217, 0.5], ["Sn", "2a", 0, 0, 0], ["Si", "4g", 0.3781, 0.8781, 0]]}}, "values": {"formation_energy_eV_per_atom": -0.887, "energy_above_hull_meV_per_atom": 66, "cohesive_energy_eV_per_atom": 6.53, "band_gap_eV": 0.0, "states_at_fermi_level_per_eV_per_atom": 0.28, "unenhanced_sommerfeld_coefficient_mJ_per_K2_per_mol_of_atoms": 0.66, "density_g_per_cm3": 13.02, "volume_Å3_per_atom": 16.75, "magnetic_order": "none", "formation_energy_with_spin_orbit_eV_per_atom": -0.86, "band_gap_with_spin_orbit_eV": 0.0, "states_at_fermi_level_with_spin_orbit_per_eV_per_atom": 0.29, "dimensions_of_bonding": 3, "is_polar": false, "nearest_neighbours_Å": {"Ir–Si": 2.43, "Y–Si": 2.77, "Ir–Sn": 2.84}, "neighbours": {"Y": "3 Si (1 at 2.77 and 2 at 2.93 Å), 10 Ir (2 at 3.00, 4 at 3.07 and 4 at 3.15 Å), 2 Sn at 3.57 Å and 2 Y at 3.57 Å", "Ir1": "4 Si at 2.44 Å, 4 Ir at 2.82 Å and 4 Y at 3.00 Å", "Ir2": "2 Si at 2.43 Å (95° apart), 4 Ir (1 at 2.82, 1 at 2.93 and 2 at 3.12 Å), 2 Sn at 2.84 Å and 4 Y (2 at 3.07 and 2 at 3.15 Å)", "Sn": "8 Ir at 2.84 Å, 4 Y at 3.57 Å and 2 Sn at 3.57 Å", "Si": "6 Ir (4 at 2.43 and 2 at 2.44 Å) and 3 Y (1 at 2.77 and 2 at 2.93 Å)"}, "shortest_distances_of_other_pairs_Å": {"Si–Si": 3.33, "Sn–Si": 3.85}, "lowest_mixture_of_other_formulas": [{"formula": "Y5Ir19Si12", "space_group": "P-62m", "share_of_atoms": 0.48, "formation_energy_eV_per_atom": -1.039, "structure_is_by_analogy": true}, {"formula": "Y2Ir3Sn5", "space_group": "Cmc2_1", "share_of_atoms": 0.2, "formation_energy_eV_per_atom": -0.681, "structure_is_by_analogy": true}, {"formula": "YIr2", "space_group": "Fd-3m", "share_of_atoms": 0.16, "formation_energy_eV_per_atom": -0.872, "structure_is_from": "the Materials Project"}, {"formula": "YIr2Si", "space_group": "I4_1/amd", "share_of_atoms": 0.16, "formation_energy_eV_per_atom": -1.115, "structure_is_by_analogy": true}], "energy_above_that_mixture_meV_per_atom": 66}, "notes_on_the_results": {"notes": ["No lower state came from starting with parallel spins."]}, "run_times": {"relaxation_and_ground_state": ["The learned potential PET-MAD, first guess at the structure, which DFT may not use (20 atoms): 13 s on 4 vCPUs (AMD EPYC).", "Our DFT code, r²SCAN single point, 4 runs (20 atoms): from 22 s (90 k-points, light settings) to 39 s (90 k-points, spin-polarised, light settings) on 4 vCPUs (Intel Xeon), summing to 2.1 min.", "Our DFT code, r²SCAN single point (20 atoms, 252 k-points): 21 s on 16 vCPUs (Intel Xeon).", "Our DFT code, r²SCAN relaxation (20 atoms, 108 k-points, 5 steps): 18 s on 16 vCPUs (Intel Xeon).", "Our DFT code, r²SCAN single point with band energies (20 atoms, 126 k-points, bands at 96 k-points): 25 s on 16 vCPUs (Intel Xeon).", "Our DFT code, r²SCAN single point with density of states (20 atoms, 72 k-points, 576-point k-mesh for the density of states): 20 s on 16 vCPUs (Intel Xeon).", "Our DFT code, r²SCAN+SOC single point with density of states (20 atoms, 72 k-points, 576-point k-mesh for the density of states): 45 s on 16 vCPUs (Intel Xeon).", "Together these used 44 vCPU-minutes."]}}